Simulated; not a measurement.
{"formula": "CaLa2Ni4Ga2", "space_group": "C2/m", "property": "relaxed structure and formation energy", "method": {"name": "r²SCAN", "program": "dft", "known_error": "On alloys and other crystals with few anions or none in our tests, it missed measured formation enthalpies by 0.05 eV per atom and volumes by 1.5% on average. Its competing phases and elements may have used any of our builds. Put on one zero, their energies agreed within 0.13 meV per atom in nine of ten, but about one magnetic run in fifty ended in another state."}, "notes": ["A learned potential took the relaxation's first steps, and DFT finished it. No distortion of lower symmetry was looked for, except any that an order of spins or orbitals brings, so the crystal may be unstable against one.", "The hull is built from a list of measured and predicted phases of these elements, in the same method. Most of those were relaxed by a learned potential and then loosely by DFT, which in a few left the potential's cell as it was.", "In our tests the cohesive energies of 22 transition metals missed by 0.4 eV per atom on average, and a compound carries its elements' errors in proportion.", "The states at the Fermi level are averaged over about 0.1 eV.", "A label such as Ni1 counts that element's sites, in the structure's order.", "Our list of phases has no other structure of this formula, so none was compared."], "values": {"formation_energy_eV_per_atom": -0.449, "energy_above_hull_meV_per_atom": 10, "cohesive_energy_eV_per_atom": 4.25, "band_gap_eV": 0.0, "states_at_fermi_level_per_eV_per_atom": 0.61, "unenhanced_sommerfeld_coefficient_mJ_per_K2_per_mol_of_atoms": 1.45, "density_g_per_cm3": 6.63, "volume_Å3_per_atom": 19.26, "magnetic_order": "none", "dimensions_of_bonding": 3, "is_polar": false, "nearest_neighbours_Å": {"Ni–Ga": 2.38, "Ca–Ni": 2.82, "La–Ni": 2.88}, "neighbours": {"Ca": "8 Ni (2 at 2.82, 2 at 3.25 and 4 at 3.27 Å, the nearest two 180° apart), 6 Ga at 3.44 Å and 4 La at 3.75 Å", "La": "6 Ni at 2.88 to 3.05 Å, 4 Ga (1 at 3.17, 1 at 3.36 and 2 at 3.37 Å), 3 La (1 at 3.44 and 2 at 3.74 Å) and 2 Ca at 3.75 Å", "Ni1": "2 Ga at 2.53 Å, 2 Ni at 2.58 and 2.68 Å, 5 La (2 at 2.98, 1 at 3.03 and 2 at 3.05 Å) and 1 Ca at 3.25 Å", "Ni2": "3 Ga (2 at 2.38 and 1 at 2.41 Å), 3 Ni (2 at 2.53 and 1 at 2.58 Å), 3 Ca (1 at 2.82 and 2 at 3.27 Å) and 1 La at 2.88 Å", "Ga": "5 Ni (2 at 2.38, 1 at 2.41 and 2 at 2.53 Å), 4 La (1 at 3.17, 1 at 3.36 and 2 at 3.37 Å) and 3 Ca at 3.44 Å [distorted icosahedron]"}, "lowest_mixture_of_other_formulas": [{"formula": "LaNiGa", "space_group": "P2_1/c", "share_of_atoms": 0.46, "formation_energy_eV_per_atom": -0.615, "structure_is_from": "the Materials Project"}, {"formula": "Ca2Ni2Ga", "space_group": "C2/c", "share_of_atoms": 0.278, "formation_energy_eV_per_atom": -0.335, "structure_is_by_analogy": true}, {"formula": "La7Ni16", "space_group": "I-42m", "share_of_atoms": 0.182, "formation_energy_eV_per_atom": -0.278, "structure_is_from": "the Materials Project"}, {"formula": "LaNi4Ga", "space_group": "Cmmm", "share_of_atoms": 0.079, "formation_energy_eV_per_atom": -0.408, "structure_is_by_analogy": true}], "energy_above_that_mixture_meV_per_atom": 10}, "structure": {"cell": {"a": 10.3, "b": 4.163, "c": 8.197, "beta": 99.49}, "sites": [["Ca", "2a", 0, 0, 0], ["La", "4i", 0.3813, 0, 0.6246], ["Ni", "4i", 0.0895, 0, 0.6384], ["Ni", "4i", 0.254, 0, 0.9128], ["Ga", "4i", 0.3186, 0, 0.2096]], "relaxed_in": "r²SCAN", "before_relaxation": {"source": "a calculated one from the Open Quantum Materials Database", "space_group": "C2/m", "cell": {"a": 10.277, "b": 4.186, "c": 8.282, "beta": 100.18}, "sites": [["Ca", "2a", 0, 0, 0], ["La", "4i", 0.3804, 0, 0.6261], ["Ni", "4i", 0.0879, 0, 0.6353], ["Ni", "4i", 0.2568, 0, 0.9143], ["Ga", "4i", 0.3164, 0, 0.2141]]}}, "notes_on_the_results": {"notes": ["The formation energy is relative to fcc Ca, double hcp La, ferromagnetic fcc Ni and α-Ga.", "No lower state came from starting with parallel or opposed spins."]}, "run_times": {"relaxation_and_ground_state": ["The learned potential PET-OMat, first guess at the structure, which DFT may not use (9 atoms): 8 s on 4 vCPUs (AMD EPYC).", "r²SCAN single point, 2 runs (9 atoms): 13 s (200 k-points, light settings) and 18 s (60 k-points, spin-polarised) on 4 vCPUs (AMD EPYC).", "r²SCAN single point, 9 runs: from 8 s (9 atoms, 576 k-points) to 19 s (18 atoms, 100 k-points, spin-polarised, light settings) on 16 vCPUs (AMD EPYC), summing to 2.0 min.", "r²SCAN relaxation (9 atoms, 225 k-points, 6 steps): 13 s on 16 vCPUs (AMD EPYC).", "r²SCAN single point with band energies (9 atoms, 288 k-points, bands at 369 k-points): 20 s on 16 vCPUs (AMD EPYC).", "Together these used 43 vCPU-minutes."]}}